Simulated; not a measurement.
{"formula": "Li4ZnFeO6", "space_group": "C2", "property": "effective masses", "method": {"name": "r²SCAN+U without spin–orbit coupling or phonons, as the bare bands' conductivity masses, averaged over each edge's carriers at 300 K", "program": "The DFT code and BoltzTraP2 26.3.1"}, "notes": ["A carrier's mass is the harmonic mean over directions.", "The distance to the next band is the least at one k-point, among the states within 0.1 eV of the edge.", "The masses are averaged over magnetic domains.", "The moments are held in their order, which a real crystal may have lost at 300 K. Another order, even of nearly the same energy, can halve or double a heavy mass.", "These masses can depend strongly on the U, and with the same U two codes differed by a quarter in one of our tests. Real carriers in such a crystal may hop as small polarons, which are left out.", "The remaining notes are on the crystal's structure and ground state.", "In our tests on oxides, the gap in r²SCAN with a U missed measured ones by 0.5 eV on average, and was about as often too wide as too narrow.", "r²SCAN+U can choose the wrong magnetic order, or give one to a crystal that really has none."], "caution": "Some of these results are doubtful; see the notes after them.", "structure": {"cell": {"a": 5.082, "b": 8.555, "c": 5.056, "beta": 111.51}, "sites": [["Li", "2a", 0, 0, 0], ["Li", "2a", 0, 0.331, 0], ["Li", "2a", 0, 0.6601, 0], ["Li", "2b", 0, 0.163, 0.5], ["Zn", "2b", 0, 0.8284, 0.5], ["Fe", "2b", 0, 0.4915, 0.5], ["O", "4c", 0.2175, 0.6533, 0.7341], ["O", "4c", 0.232, 0.491, 0.2832], ["O", "4c", 0.2311, 0.3468, 0.7369]], "relaxed_in": "r²SCAN+U (U = 2.5 eV on Fe)", "starting_structure": "a calculated one from the Open Quantum Materials Database"}, "values": {"electron_mass_mₑ": 5.9, "electron_masses_by_direction_mₑ": {"along b": 3.7, "at 15° from the normal to the ab plane": 4.5, "at 15° from a": 48}, "electron_density_of_states_mass_mₑ": 12, "effective_density_of_conduction_states_at_300_K_per_cm3": 1e+21, "distance_to_the_next_conduction_band_of_its_spin_eV": 1.13, "hole_mass_mₑ": 8.5, "hole_masses_by_direction_mₑ": {"at 18° from c": 5.1, "along b": 10, "at 18° from the normal to the bc plane": 17}, "hole_density_of_states_mass_mₑ": 12, "effective_density_of_valence_states_at_300_K_per_cm3": 9.9e+20, "distance_to_the_next_valence_band_of_its_spin_eV": 0.06}, "ground_state": {"method": "r²SCAN+U", "program": "dft", "energy_above_hull_meV_per_atom": 50, "magnetic_order": "antiferromagnetic"}, "notes_on_the_results": {"notes": ["The gap of these bands, 0.32 eV, is well under HSE06's, 1.12, but HSE06 can overstate the gaps of such compounds, so either may be the nearer.", "The real crystal may be a metal, without these band edges.", "The magnetic cell is twice as large as the crystal's primitive cell. That folds the bands, so the next band can be the same one, brought from another wavevector.", "The remaining notes are on the crystal's structure and ground state.", "In its magnetic order, a distortion strains the crystal by up to 0.6% and shifts atoms by up to 0.03 Å, which is averaged out in the structure that is given."], "on_the_method": {"known_error": "We have no test on magnets or on bands as narrow as its electrons' and holes', whose masses depend strongly on the functional and the U, and whose real carriers often hop as small polarons."}}, "run_times": {"this_property": ["r²SCAN+U single point with band energies, 6 runs (24 atoms, 216 k-points, spin-polarised): from 46 s (bands at 1 k-point) to 3.5 min (bands at 320 k-points) on 16 vCPUs (Intel Xeon), summing to 12 min.", "BoltzTraP2, band interpolation and Boltzmann transport (24 atoms, 12 bands, 505 irreducible k-points): 10 s on 4 vCPUs (AMD EPYC).", "Together these used 3.2 vCPU-hours."]}}